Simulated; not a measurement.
{"formula": "OsBe4Si", "space_group": "F-43m", "property": "optical response and colour of a metal", "method": {"name": "r²SCAN", "program": "dft", "known_error": "In our tests on 21 metals, its reflectance near 633 nm missed the measured one by 4 percentage points in the median, but by 19 to 28 in copper, TiN and AuAl₂, and in an earlier test by 38 in VN."}, "notes": ["The spectrum is that of independent particles, without local fields or spin–orbit coupling. The free electrons' damping isn't calculated, but taken as 0.1 eV. The transitions between bands are smeared by 0.1 eV, and their lifetimes, which would smooth peaks and dips, are left out.", "A reflectance is a flat surface's at normal incidence, and the colour is that of its mirror reflection in daylight. They and ε are means over polarisations. The film is free-standing and has that mean ε, and the sunlight is AM1.5G. The sphere is far smaller than the wavelength, and a value for a range is a mean over photon energy. The dip is the lowest clear local minimum from 390 to 750 nm, and its place is only rough."], "caution": "Some of these results are doubtful; see the notes after them.", "values": {"unscreened_plasma_energy_of_free_electrons_eV": null, "lowest_plasmon_eV": null, "interband_onset_eV": 0.33, "reflectance_percent": {"450 nm": 45, "550 nm": 42, "633 nm": 47, "650 nm": 47}, "permittivity_at_633_nm": {"ε1": 22, "ε2": 14}, "dip_in_reflectance": {"wavelength_nm": 520, "reflectance_percent": 41}, "interband_ε2": {"0.5 eV": 4.6, "0.75 eV": 5.4, "1 eV": 3.1, "1.25 eV": 2.9, "1.5 eV": 4.8, "2 eV": 14, "3 eV": 17, "5 eV": 16}, "colour_CIELAB": {"L*": 72, "a*": 5, "b*": -1, "C*": 5}, "sunlight_absorbed_by_an_opaque_piece_percent": 56, "daylight_through_a_10_nm_film_percent": 28, "absorption_of_a_small_sphere_in_water_um2_per_um3": {"400 to 700 nm": 5.1, "700 to 1350 nm": 0.96}, "mean_interband_ε2_from_800_to_2500_nm": 4.2}, "structure": {"cell": {"a": 6}, "sites": [["Os", "4a", 0, 0, 0], ["Be", "16e", 0.6249, 0.6249, 0.6249], ["Si", "4c", 0.25, 0.25, 0.25]], "relaxed_in": "r²SCAN", "starting_structure": "a calculated one from the Alexandria database"}, "ground_state": {"method": "r²SCAN", "program": "dft", "energy_above_hull_meV_per_atom": 0, "magnetic_order": "none"}, "notes_on_the_results": {"notes": ["In this method it is a semimetal, whose few free carriers depend on how the Fermi level is smeared. Their plasma energy comes out about 0.3 eV, which is too rough to count as a value, and the plasmon gets none either.", "Up to 8 eV, the mean ε₂ of the transitions between bands has 5 peaks, of which the lowest in energy and the most prominent are 7.5 at 0.6 eV, 19 at 4.3 eV, 20 at 5.3 eV and 22 at 6.4 eV. It first reaches 1 at 0.33 eV.", "The absorption of a small sphere of it in water has no strong, clear peak between 0.5 and 5 eV, but rises to 21 μm² per μm³ by 5 eV. The sphere's plasmon needs ε₁ near −3.5 and a small ε₂.", "The remaining notes are on the crystal's structure and ground state.", "The ground state's bands, in r²SCAN, touch or overlap only slightly, and that functional can close a real gap."]}, "run_times": {"this_property": ["r²SCAN single point with independent-particle optics (6 atoms, 10×10×10 k-mesh, 40 bands, k·p interpolation between the k-points): 7 s on 4 vCPUs (AMD EPYC)."]}}